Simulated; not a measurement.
{"formula": "BiMn7O12", "space_group": "Im-3", "property": "surface energy and work function", "of": {"face": "(2 1 1)", "terminations": ["O, with BiMn (out of BiMn3) at 0.13 Å, O at 0.26 Å, O at 0.53 Å and O at 1.16 Å beneath it as cut", "O, with 2 Mn (out of BiMn3) at 0.63 Å and O at 1.03 Å beneath it as cut"]}, "method": {"name": "r²SCAN on a slab", "program": "dft"}, "notes": ["The cut isn't flat, but goes round some atoms.", "The cut breaks 14.7 Mn–O (1.93 to 1.99 Å) and 8.8 Bi–O (2.65 Å) bonds per nm², for the two new faces together.", "The slab's two sides differ, so its energy and stress are their means, and any pair of numbers is in the order of the terminations.", "The slab is bare and stoichiometric. A learned potential (PET-OMat) chose its cut and starting positions, from which r²SCAN relaxed it, with its middle held.", "The values leave out spin–orbit coupling.", "The remaining notes are on the crystal's structure and ground state.", "Without a U, r²SCAN can turn an insulating oxide or halide with moments into a metal.", "r²SCAN can give a metal moments that are too large, or that the real one lacks, and can choose the wrong order.", "r²SCAN's large moments on Mn made several metals' volumes over 5% too large in our tests."], "caution": "Some of these results are doubtful; see the notes after them.", "structure": {"cell": {"a": 7.443}, "sites": [["Bi", "2a", 0, 0, 0], ["Mn", "6b", 0, 0.5, 0.5], ["Mn", "8c", 0.25, 0.25, 0.25], ["O", "24g", 0, 0.1757, 0.3091]], "relaxed_in": "r²SCAN", "starting_structure": "a calculated one from the Materials Project", "slab": {"atoms": 80, "thickness_A": 12.2, "surface_cell": {"a": 6.45, "b": 10.53, "gamma": 90.0}}}, "values": {"mean_surface_energy_J_per_m2": null, "work_function_eV": null}, "ground_state": {"method": "r²SCAN", "program": "dft", "energy_above_hull_meV_per_atom": 32, "magnetic_order": "ferromagnetic"}, "notes_on_the_results": {"notes": ["The slab, or the cell that it's set against, may not have kept the crystal's state of spins and orbitals. So its figures are unreliable, and none is given as a value.", "In r²SCAN+U (U = 1.7 eV on Mn) the crystal is a metal. Here it's relaxed and cut without the U, which our slabs keep only for closed shells, or for magnets with a clear gap. The slab's d or f electrons may still have settled in other orbitals than the crystal's, which isn't checked directly.", "The remaining notes are on the crystal's structure and ground state.", "The crystal's relaxation began in space group C2/m with 20 atoms in the primitive cell, and ended within 0.03 Å of the higher symmetry of space group Im-3."], "on_the_method": {"known_error": "None applies, since it gives no value."}}, "run_times": {"this_property": ["The learned potential PET-OMat, first guess at the structure, which DFT may not use (20 atoms): 8 s on 4 vCPUs (Intel Xeon).", "The learned potential PET-OMat, screening and relaxations of candidate slabs, 4 runs: from 2.0 min (at most 96 atoms, 1 face) to 4.5 min (at most 145 atoms, 5 faces) on 16 vCPUs (AMD EPYC), summing to 12 min.", "r²SCAN relaxation in a fixed cell, 4 runs (spin-polarised, cell with vacuum): from 2.4 min (40 atoms, 36 k-points, 6 steps) to 5.7 min (80 atoms, 24 k-points, 7 steps) on 16 vCPUs (AMD EPYC), summing to 15 min.", "r²SCAN single point, 7 runs (spin-polarised): from 2.3 min (20 atoms, 1,053 k-points) to 9.4 min (80 atoms, 54 k-points, cell with vacuum) on 16 vCPUs (AMD EPYC), summing to 30 min.", "Together these used 15 vCPU-hours.", "These runs were for 4 cuts of its faces together."]}}